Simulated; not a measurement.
{"formula": "SbO(AsO4)", "space_group": "P2_12_12_1", "property": "point defect", "of": {"defect": "F on O's site", "site": ["O", "4a", 0.0797, 0.8243, 0.0283]}, "method": {"name": "HSE06 supercell at one k-point, with the atoms held where r²SCAN left them after a search in PBEsol, and corrected for its size", "program": "VASP 6.6.1, with our DFT code for the band gap and the permittivities, and pydefect 0.10.1 for the correction", "known_error": "Twenty donors' levels were 0.13 eV from measured ones on average, but the eight deeper than 0.1 eV were 0.3 off and the worst 1.2."}, "notes": ["VASP then ran HSE06 on three of the defect's structures and on the perfect cell, with the atoms held. Those are the states that were stable in r²SCAN or might become so, and the hybrid hasn't tested any other charge. The valence-band top is the perfect cell's highest level, moved by r²SCAN's step from its k-point to the true top, and the gap of 4.0 eV is HSE06's by our DFT code. These values leave out spin–orbit coupling, which hardly changes the ground state's gap.", "Only the nearest neighbours are listed, so longer bonds may be left out.", "The remaining notes are on the crystal's structure and ground state.", "The gap in r²SCAN is typically 20 to 30% too narrow, by our tests."], "caution": "Some of these results are doubtful; see the notes after them.", "values": {"host_band_gap_eV": 3.97, "stable_charges": [1, 0], "further_charges_may_be_stable": true, "transition_levels": [{"charges": "+1/0", "above_valence_band_eV": null, "below_conduction_band_eV": null}]}, "structure": {"cell": {"a": 4.923, "b": 8.789, "c": 9.215}, "sites": [["Sb", "4a", 0.1171, 0.152, 0.3972], ["As", "4a", 0.1069, 0.5291, 0.7879], ["O", "4a", 0.0503, 0.5011, 0.9675], ["O", "4a", 0.0797, 0.8243, 0.0283], ["O", "4a", 0.1778, 0.6123, 0.2454], ["O", "4a", 0.1869, 0.0201, 0.8061], ["O", "4a", 0.2226, 0.706, 0.7494]], "relaxed_in": "r²SCAN", "starting_structure": "a calculated one from the Materials Project"}, "ground_state": {"method": "r²SCAN", "program": "our DFT code", "energy_above_hull_meV_per_atom": 0, "magnetic_order": "none"}, "notes_on_the_results": {"notes": ["Charges from +1 to −1 were calculated, in a supercell of 56 atoms whose images lie 9.8 Å apart. There, at one mean-value k-point, away from Γ, VASP relaxed 13 defect structures with PBEsol, and then, with r²SCAN, the best at each charge that the defect held. A relaxation stops, often at its first step in the second functional, once it is predicted to gain under 4 meV more in the first or 8 meV in the second, and that gain is counted. One that runs out of steps may have up to 50 meV left. The size correction (after Kumagai and Oba) uses a static permittivity of 6.5 to 8.4 by axis. Of three sites it is on the one that is lowest at a charge of +1, by 0.76 and 0.83 eV in PBEsol. Its other charges were started only there, and on another site its levels may differ. Of the five sites that O has, only three were calculated.", "As the Fermi level rises through the gap, the defect's charge goes from +1 to 0. (+1/0) isn't settled: at a charge of 0, the study in r²SCAN, with self-interaction taken out, traps its electron, and the hybrid binds it less than that study does, and by under 0.6 eV if at all, on a structure from that study. It isn't known whether the defect can turn negative.", "Counting from the valence-band top, the study from r²SCAN's energies, in the same gap, has (+1/0) at 3.45 eV. That study's energy at a charge of 0 isn't plain r²SCAN's, whose self-interaction tends to spread a carrier. The trapped electron's energy is taken from its orbital, as calculated in the same structure without that carrier. Not all of that study's levels are settled.", "At a charge of +1, it has 2 Sb at 2.06 Å, where O had 2 Sb at 1.93 Å.", "With self-interaction taken out, the study in r²SCAN traps an electron 0.52 eV from the conduction-band bottom, at a charge of 0. Methods can differ by half an eV or more on such a carrier, even on one structure.", "At a charge of −1 the extra electrons spread widely from each of the search's usual starting structures that settled in PBEsol, whose conduction band lies too low. So four distorted starting structures were relaxed again at a k-point where that band lies 0.69 eV higher. The lowest structure that kept those electrons localised was relaxed in r²SCAN at the usual k-point, and kept them there too.", "These further numbers aren't settled. A state at a charge of 0 isn't counted, since a carrier is bound less than in r²SCAN with its self-interaction taken out. If it is counted, then by HSE06's own states, at +1, 0 and −1, (+1/0) lies 0.06 eV inside the conduction band.", "No starting structure put a second electron into the first one's distortion, so a state with two may lie lower than any here, which would deepen its level or add one.", "HSE06 often makes so wide a gap too narrow, by a few tenths of an eV or, in the widest, by over 2 eV, so levels may lie further from one edge or both than is given, and one just inside the true gap may be missed.", "The remaining notes are on the crystal's structure and ground state.", "Only estimates put some other structures of this formula higher, so one may still be lower. They rest partly on a stored DFT result in our DFT code's r²SCAN+rVV10, shifted by a fit to the scale of our DFT code's r²SCAN, and partly on a structure that a learned potential relaxed, and DFT didn't."]}, "run_times": {"this_property": ["Our DFT code, r²SCAN single point (28 atoms, 24 k-points): 16 s on 4 vCPUs (AMD EPYC).", "Our DFT code, HSE06 single point with band energies (28 atoms, 45 k-points, bands at 1 k-point): 3.5 min on 16 vCPUs (AMD EPYC).", "Our DFT code, r²SCAN single point with band energies (28 atoms, 54 k-points, bands at 4 k-points): 37 s on 4 vCPUs (AMD EPYC).", "Our DFT code, r²SCAN DFPT Γ-point phonons, permittivity and Born charges with their ground state (28 atoms, 54 k-points, further k-points of its own for the field's response): 2.5 min on 16 vCPUs (AMD EPYC).", "pydefect, finite-size charge corrections, 21 runs: 2 to 4 s each on 4 vCPUs (AMD EPYC), summing to 58 s.", "Its runs, timed or not, include those on the perfect crystal, and the semilocal search for the defect's structures."]}}